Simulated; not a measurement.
{"formula": "Zr3VSe8", "space_group": "C2/m", "property": "magnetic ground state among collinear orders", "method": {"name": "r²SCAN+rVV10", "program": "dft", "known_error": "On metals of V to Ni other than oxides and halides in our tests, it told rightly whether a magnet has a net moment or is an antiferromagnet in 82 of 96, made strong magnets' net moments 14% too large on average, and gave moments to 13 of 22 that have no magnetic order. Its competing phases and elements may have used any of our builds. Put on one zero, their energies agreed within 0.13 meV per atom in nine of ten, but about one magnetic run in fifty ended in another state."}, "notes": ["The moments are spins alone, and a site's is that within a sphere whose radius is about 0.4 of its atom's shortest bond.", "A label such as Se2 counts that element's sites, in the structure's order.", "Plain r²SCAN's moments in the antiferromagnetic metals that we tested were about right where the measured ones are large, but 1 to 2 μB too high where those are about 2 μB or less. Plain r²SCAN also gives moments, small or large, to many metals that have no magnetic order.", "Without a U, r²SCAN+rVV10 can turn an insulating sulfide or selenide with moments into a metal, as r²SCAN did GaV₄S₈ in our tests, though most such metals had no gap in HSE06 either."], "caution": "Some of these results are doubtful; see the notes after them.", "structure": {"cell": {"a": 12.817, "b": 7.42, "c": 7.647, "beta": 124.1}, "sites": [["Zr", "2a", 0, 0, 0], ["Zr", "4e", 0.25, 0.25, 0], ["V", "2b", 0, 0.5, 0], ["Se", "4i", 0.2517, 0, 0.2539], ["Se", "4i", 0.2587, 0, 0.7551], ["Se", "8j", -0.002, 0.2606, 0.7558]], "relaxed_in": "r²SCAN+rVV10", "starting_structure": "a calculated one from the Alexandria database"}, "values": {"magnetic_order": "antiferromagnetic", "kind_of_order_is_decided_in_this_method": false, "net_moment_μB_per_formula_unit": 0.0, "site_moments_μB": {"V": [1.35, -1.35], "Se2": [0.05, -0.05], "Se3": [0.05, -0.05]}, "list_of_orders": [{"order": "the ground state's order (spins opposed in none of the V–V pairs at 7.40 Å and all at 7.64 Å)", "energy_meV_per_magnetic_atom": -0.3}, {"order": "parallel spins", "energy_meV_per_magnetic_atom": 0}, {"order": "spins opposed in 1/4 of the V–V pairs at 7.40 Å and 3/4 at 7.64 Å", "energy_meV_per_magnetic_atom": 15.1}, {"order": "spins opposed in all of the V–V pairs at 7.40 Å and all at 7.64 Å", "energy_meV_per_magnetic_atom": 30}]}, "ground_state": {"method": "r²SCAN+rVV10", "program": "dft", "energy_above_hull_meV_per_atom": 67}, "notes_on_the_results": {"notes": ["By their coarse meshes of k-points, the list's energies can be several meV off.", "The crystal's structure is within 0.1 Å of space group R-3m.", "The magnetic order is undecided, since the lowest states are too close to rank with confidence. One of them has a net moment of 1.1 μB per formula unit, and the values are for another. Spins are parallel out to 7.41 Å, and opposed in all of the V–V pairs at 7.64 Å and in all at 10.62 Å. The spins form alternating (001) layers, 6.3 Å apart. With its spins parallel, the net moment is 1.07 μB per formula unit, which counts the spin outside the spheres too.", "This is the lowest state found from 11 collinear starts. The list's distances and energies, per V, are from rougher runs with fewer k-points, on the structure relaxed from parallel spins. With the two compared states relaxed and with the full k-points, this state lies 0.4 meV per V below parallel spins. The list leaves out further states, from +30 up."]}}